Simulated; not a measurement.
{"series": "Films of Hf2PbC (space group P6_3/mmc) with diffuse faces", "what_changes": "the face and the current's direction", "about": "These values are gathered from the members' own records, and the series may have further members that aren't given here. A pair of members is compared in the methods that have both. The methods disagree on it if two put it in opposite orders, each by more than any stated margin, and it's otherwise too close to tell if one is within that margin. Signs are counted likewise. A percentage is null where the mean size is within the margin. Agreement between methods doesn't show that they're right.", "quantities": [{"quantity": "the resistivity at 10 nm and 295 K, in µΩ cm", "methods_and_checks": ["Plane-wave PAW DFT, on perfect crystals, each at its functional's own 0 K lattice. Each film or square line is a flawless single crystal at 295 K, with the bulk's bands, and with walls that are assumed to scatter every electron diffusely. Grain boundaries, liners, surface states and confinement are left out, so the narrowest widths only show that model's limit. It's solved in the relaxation-time approximation, in which each state takes the transport time of the nearest patch of the Fermi surface in the bulk's full Boltzmann solution for scattering by phonons. A mean is over 192 evenly spread orientations, as for long grains in series. This model passed its lab check on elemental metals' films. With diffuse faces the main method differed from 16 measured rises in resistivity of thin single-crystal films, of 6 elemental metals and nearly all from one laboratory, by 39% on average (12 too low), where our limit for passing is 50%, and gave about half of the one magnet's. It differed from 12 less certain values by a factor of 1.5 on average. An earlier study of this model missed a stricter limit on more films. Lines are unchecked. No compound has a firm check. The indices count a conventional cell whose a, b and c are 3.37, 3.37 and 14.60 Å."], "members": [{"member": "(0001), with the current along [11-20]", "r²SCAN": 14.3, "PBEsol": 13.7, "RPBE": 14.4, "r²SCAN with spin–orbit coupling": 15.5}, {"member": "(0001), with the current at right angles to [11-20]", "r²SCAN": 14.3, "PBEsol": 13.7, "RPBE": 14.4, "r²SCAN with spin–orbit coupling": 15.5}, {"member": "(10-10), with the current along [-12-10]", "r²SCAN": 17.6, "PBEsol": 16.9, "RPBE": 17.8, "r²SCAN with spin–orbit coupling": 19.3}, {"member": "(10-10), with the current at right angles to [-12-10]", "r²SCAN": 71.3, "PBEsol": 60.0, "RPBE": 82.9, "r²SCAN with spin–orbit coupling": 139.0}, {"member": "(11-20), with the current along [1-100]", "r²SCAN": 17.6, "PBEsol": 17.0, "RPBE": 17.8, "r²SCAN with spin–orbit coupling": 19.4}, {"member": "(11-20), with the current at right angles to [1-100]", "r²SCAN": 72.8, "PBEsol": 61.3, "RPBE": 84.4, "r²SCAN with spin–orbit coupling": 143.0}, {"member": "(10-11), with the current along [-12-10]", "r²SCAN": 17.5, "PBEsol": 16.9, "RPBE": 17.7, "r²SCAN with spin–orbit coupling": 19.2}, {"member": "(10-11), with the current at right angles to [-12-10]", "r²SCAN": 71.0, "PBEsol": 60.1, "RPBE": 82.4, "r²SCAN with spin–orbit coupling": 136.0}], "agreement": {"margin": 0.4, "all methods": {"on_each_member's_sign": {"agree": 8, "disagree": 0}, "on_each_pair's_order": {"agree": 23, "disagree": 0, "too_close_to_tell": 5}}, "PBEsol against r²SCAN": {"on_each_member's_sign": {"agree": 8, "disagree": 0}, "on_each_pair's_order": {"agree": 23, "disagree": 0, "too_close_to_tell": 5}, "mean_difference": -4.6, "mean_absolute_difference_as_percent_of_the_mean_size": 12.4, "mean_absolute_difference_in_changes_between_members_as_percent_of_their_mean_size": 18.8}, "RPBE against r²SCAN": {"on_each_member's_sign": {"agree": 8, "disagree": 0}, "on_each_pair's_order": {"agree": 23, "disagree": 0, "too_close_to_tell": 5}, "mean_difference": 4.43, "mean_absolute_difference_as_percent_of_the_mean_size": 11.9, "mean_absolute_difference_in_changes_between_members_as_percent_of_their_mean_size": 20.1}, "r²SCAN with spin–orbit coupling against r²SCAN": {"on_each_member's_sign": {"agree": 8, "disagree": 0}, "on_each_pair's_order": {"agree": 23, "disagree": 0, "too_close_to_tell": 5}, "mean_difference": 26.3, "mean_absolute_difference_as_percent_of_the_mean_size": 71.0, "mean_absolute_difference_in_changes_between_members_as_percent_of_their_mean_size": 117.6}}}]}